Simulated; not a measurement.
{"formula": "La3Al2Sn3", "space_group": "Cmcm", "property": "relaxed structure and formation energy", "method": {"name": "r²SCAN", "program": "dft", "known_error": "On alloys and other crystals with few anions or none in our tests, it missed measured formation enthalpies by 0.05 eV per atom and volumes by 1.5% on average. Its competing phases and elements may have used any of our builds. Put on one zero, their energies agreed within 0.13 meV per atom in nine of ten, but about one magnetic run in fifty ended in another state."}, "notes": ["A learned potential took the relaxation's first steps, and DFT finished it. No distortion of lower symmetry was looked for, except any that an order of spins or orbitals brings, so the crystal may be unstable against one.", "The values with spin–orbit coupling rest on a further run, with no atom moved and the spins started along c. All the others leave it out.", "The hull is built from a list of measured and predicted phases of these elements, in the same method. Most of those were relaxed by a learned potential and then loosely by DFT, which in a few left the potential's cell as it was.", "The states at the Fermi level are averaged over about 0.1 eV.", "A label such as La1 counts that element's sites, in the structure's order.", "The formation energy is relative to double hcp La, fcc Al and grey Sn.", "Our list of phases has no other structure of this formula, so none was compared.", "r²SCAN puts grey tin, the reference for Sn, about 0.1 eV per atom too far below white tin, the metal (against the real difference in Mehl et al., arXiv:2010.07168). So a metal's formation energy can be about 0.1 eV too high for each Sn atom, as our fit to measured intermetallics also finds, with a wide scatter. That changes its energy above the hull only where elemental Sn is a competing phase."], "caution": "Some of these results are doubtful; see the notes after them.", "values": {"formation_energy_eV_per_atom": -0.702, "energy_above_hull_meV_per_atom": 43, "cohesive_energy_eV_per_atom": 4.3, "band_gap_eV": 0.0, "states_at_fermi_level_per_eV_per_atom": 0.47, "unenhanced_sommerfeld_coefficient_mJ_per_K2_per_mol_of_atoms": 1.12, "density_g_per_cm3": 6.21, "volume_Å3_per_atom": 27.63, "magnetic_order": "ferromagnetic", "kind_of_order_is_decided_in_this_method": false, "net_moment_μB_per_formula_unit": 0.89, "formation_energy_with_spin_orbit_eV_per_atom": -0.704, "band_gap_with_spin_orbit_eV": 0.0, "states_at_fermi_level_with_spin_orbit_per_eV_per_atom": 0.49, "dimensions_of_bonding": 3, "is_polar": false, "nearest_neighbours_Å": {"Al–Sn": 2.77, "La–Sn": 3.31, "La–Al": 3.33}, "neighbours": {"La1": "4 Al at 3.33 Å, 5 Sn (2 at 3.35, 1 at 3.41 and 2 at 3.48 Å) and 6 La (4 at 4.10 and 2 at 4.15 Å)", "La2": "6 Sn (2 at 3.31 and 4 at 3.44 Å), 3 Al (2 at 3.43 and 1 at 3.49 Å) and 4 La (1 at 3.84, 2 at 4.10 and 1 at 4.15 Å) [1 more Sn at 3.87 Å]", "Al": "4 Sn (2 at 2.77, 1 at 2.83 and 1 at 3.00 Å) and 5 La (2 at 3.33, 2 at 3.43 and 1 at 3.49 Å)", "Sn1": "2 Al at 2.83 Å (105° apart) and 7 La (4 at 3.31, 1 at 3.41 and 2 at 3.48 Å)", "Sn2": "3 Al (2 at 2.77 and 1 at 3.00 Å), 5 La (1 at 3.35 and 4 at 3.44 Å) and 1 Sn at 3.46 Å [1 more La at 3.87 Å]"}, "lowest_mixture_of_other_formulas": [{"formula": "LaAlSn", "space_group": "I4_1md", "share_of_atoms": 0.75, "formation_energy_eV_per_atom": -0.687, "structure_is_by_analogy": true}, {"formula": "LaSn", "space_group": "Cmcm", "share_of_atoms": 0.25, "formation_energy_eV_per_atom": -0.919, "structure_is_from": "the Materials Project"}], "energy_above_that_mixture_meV_per_atom": 43}, "structure": {"cell": {"a": 4.54, "b": 12.108, "c": 16.081}, "sites": [["La", "4c", 0, 0.1497, 0.25], ["La", "8f", 0, 0.4377, 0.1099], ["Al", "8f", 0, 0.2742, 0.6101], ["Sn", "4c", 0, 0.8678, 0.25], ["Sn", "8f", 0, 0.1314, 0.0421]], "relaxed_in": "r²SCAN", "before_relaxation": {"source": "a calculated one from the Alexandria database", "space_group": "Cmcm", "cell": {"a": 4.553, "b": 12.046, "c": 16.096}, "sites": [["La", "4c", 0, 0.1522, 0.25], ["La", "8f", 0, 0.4389, 0.1107], ["Al", "8f", 0, 0.2755, 0.6121], ["Sn", "4c", 0, 0.8723, 0.25], ["Sn", "8f", 0, 0.1307, 0.0399]]}}, "notes_on_the_results": {"notes": ["The magnetic order is undecided, since a rougher run with opposed spins, which are slight within the atomic spheres, ended near or below parallel spins and wasn't followed up. DFT often gives a metal weak moments that the real one lacks, so this one's may not be real."]}, "run_times": {"relaxation_and_ground_state": ["The learned potential PET-MAD, first guess at the structure, which DFT may not use (16 atoms): 13 s on 4 vCPUs (AMD EPYC).", "r²SCAN single point, 2 runs (16 atoms): 23 s (96 k-points, light settings) and 39 s (24 k-points, spin-polarised) on 4 vCPUs (AMD EPYC).", "r²SCAN single point, 10 runs: from 15 s (16 atoms, 192 k-points) to 48 s (32 atoms, 48 k-points, spin-polarised, light settings) on 16 vCPUs (AMD EPYC), summing to 4.4 min.", "r²SCAN relaxation, 3 runs (16 atoms): from 22 s (96 k-points, 6 steps) to 47 s (96 k-points, spin-polarised, 6 steps) on 16 vCPUs (AMD EPYC), summing to 96 s.", "r²SCAN single point with band energies (16 atoms, 192 k-points, bands at 112 k-points, spin-polarised): 71 s on 16 vCPUs (AMD EPYC).", "r²SCAN single point with density of states (16 atoms, 54 k-points, 432-point k-mesh for the density of states, spin-polarised): 50 s on 16 vCPUs (AMD EPYC).", "r²SCAN+SOC single point with density of states (16 atoms, 54 k-points, 432-point k-mesh for the density of states): 1.9 min on 16 vCPUs (AMD EPYC).", "Together these used 2.7 vCPU-hours."]}}